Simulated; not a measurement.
{"formula": "Mg3ZnTe4", "space_group": "P-43m", "property": "electric field gradients and quadrupole couplings", "method": {"name": "r²SCAN+rVV10", "program": "dft", "known_error": "In our tests on 74 crystals, 83 quadrupole couplings of various elements lay typically 10% from the measured ones, and within 25% four times in five, though small ones can be far off."}, "notes": ["The gradients are for atoms at rest. Vzz is the tensor's principal value of largest size. A coupling is the size of eQVzz/h, for the isotope's tabulated quadrupole moment Q (Stone, IAEA, INDC(NDS)-0833, 2021).", "Spin–orbit coupling is left out, which can move the gradients at and beside Te. In our tests it moved some heavy elements' by next to nothing, and Bi's in Bi₂Se₃ by over half.", "The remaining notes are on the crystal's structure and ground state.", "The gap in r²SCAN+rVV10 is typically 20 to 30% too narrow, by our tests.", "With spin–orbit coupling a gap in r²SCAN+rVV10 is usually too narrow, so it needn't be nearer the real one than the gap without."], "values": {"sites": {"Mg": {"Vzz_1e21_V_per_m2": 0.3, "asymmetry": 0.0, "Vzz_axis": "along ⟨100⟩", "isotope": "25Mg", "quadrupole_coupling_size_MHz": 1.46, "highest_NQR_line_MHz": 0.439}, "Zn": {"Vzz_1e21_V_per_m2": 0.0}, "Te": {"Vzz_1e21_V_per_m2": 12.7, "asymmetry": 0.0}}}, "structure": {"cell": {"a": 6.352}, "sites": [["Mg", "3c", 0, 0.5, 0.5], ["Zn", "1a", 0, 0, 0], ["Te", "4e", 0.2421, 0.2421, 0.2421]], "relaxed_in": "r²SCAN+rVV10", "starting_structure": "a calculated one from the Alexandria database"}, "ground_state": {"method": "r²SCAN+rVV10", "program": "dft", "energy_above_hull_meV_per_atom": 15, "magnetic_order": "none"}, "notes_on_the_results": {"notes": ["Among the atoms of Mg, Vzz lies along 3 different directions."]}, "run_times": {"this_property": ["r²SCAN+rVV10 single point with electric field gradients (8 atoms, 256 k-points): 13 s on 4 vCPUs (AMD EPYC)."]}}